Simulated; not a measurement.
{"formula": "FrAmF6", "space_group": "R-3", "property": "electric field gradients and quadrupole couplings", "method": {"name": "r²SCAN", "program": "dft", "known_error": "In our tests on 74 crystals, none a known magnet or with a U, 83 quadrupole couplings lay typically 10% from the measured ones, but small ones can be far off, and in four salts with nearly degenerate d orbitals Fe's Mössbauer splittings were mostly 1.6 to 3 times too large."}, "notes": ["The gradients are for atoms at rest. Vzz is the tensor's principal value of largest size.", "Spin–orbit coupling is left out, which can move the gradients at and beside Am. In our tests it moved some heavy elements' by next to nothing, and Bi's in Bi₂Se₃ by over half.", "We haven't compared a gradient at Fr with measurement, so the known error doesn't cover it.", "The gradients are those of the magnetic state, whose order, uneven filling of the orbitals or slight distortion can give a site a gradient or an asymmetry that the structure's symmetry forbids. Where it makes a site's atoms differ, the largest is given.", "The remaining notes are on the crystal's structure and ground state.", "Nearly all the compounds of Am and Fr from which the hull is built are copies of like elements' compounds, so a missing competing phase is likelier than usual.", "A partly filled 5f shell has several states in r²SCAN, and a calculation can end in one that is up to 0.1 eV per atom above the lowest, with another gap and another ranking of the magnetic orders. In our tests against measurement, r²SCAN bound trivalent americium too weakly, by about 0.8 eV for each Am atom, and tetravalent by 0.4. So it can make americium divalent where it really isn't.", "The ground state's moments on americium are the spins alone, without the orbital moments that spin–orbit coupling brings. In trivalent americium, the usual kind, the orbital moment cancels the spin, so americium may really have no moment.", "r²SCAN puts the filled 5f levels of americium too high and the empty ones too low, so the real gap may be much wider than r²SCAN's, as it was by 1.5 to 2 eV in our tests of three dioxides.", "With spin–orbit coupling a gap in r²SCAN is usually too narrow, so it needn't be nearer the real one than the gap without.", "r²SCAN can choose the wrong magnetic order, or give one to a crystal that really has none."], "caution": "The crystal's structure or ground state is in some doubt; see the notes after the results.", "structure": {"cell": {"a": 8.12, "c": 8.39}, "sites": [["Fr", "3a", 0, 0, 0], ["Am", "3b", 0, 0, 0.5], ["F", "18f", 0.0472, 0.2223, 0.6458]], "relaxed_in": "r²SCAN", "starting_structure": "a guess, made by putting other elements into another crystal's structure, with its cell estimated from like compounds, by learned potentials and a fit to DFT's volumes"}, "values": {"sites": {"Fr": {"Vzz_1e21_V_per_m2": 12.8, "asymmetry": 0.0}, "Am": {"Vzz_1e21_V_per_m2": null}, "F": {"Vzz_1e21_V_per_m2": 9.42, "asymmetry": 0.11, "Vzz_axis": "towards a neighbouring Am"}}}, "ground_state": {"method": "r²SCAN", "program": "dft", "energy_above_hull_meV_per_atom": 0, "magnetic_order": "ferromagnetic", "kind_of_order_is_decided_in_this_method": false}, "notes_on_the_results": {"notes": ["In 10²¹ V/m², Vzz comes out as −13.3 (asymmetry 0.00) at Am. That isn't given as a value, since the f shell may be partly filled, and this calculation can't be relied on for which of its orbitals are filled.", "Among the atoms of F, Vzz lies along 3 different directions.", "By Löwdin's projections, F's p orbital along the axis of Vzz holds 1.73 electrons, and the two across it 1.87 each on average. These counts move charge from anions to cations, so they compare only between sites with like neighbours, and to about 0.03 electron. In our tests an imbalance of under 0.2 electron followed the gradient poorly.", "The remaining notes are on the crystal's structure and ground state.", "The magnetic order is undecided, since the lowest states are too close to rank with confidence."]}, "run_times": {"this_property": ["r²SCAN single point with electric field gradients (8 atoms, 432 k-points, spin-polarised): 10 s on 16 vCPUs (AMD EPYC).", "r²SCAN single point (8 atoms, 432 k-points, spin-polarised): 9 s on 16 vCPUs (AMD EPYC).", "Together these used 5.1 vCPU-minutes."]}}